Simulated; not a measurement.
{"formula": "Bi4Ge3O12", "space_group": "I-43d", "property": "point defect", "of": {"defect": "N on O's site"}, "method": {"name": "r²SCAN supercell at one k-point, searched from several starting structures in PBEsol, corrected for its size, and set against HSE06's band edges", "program": "VASP 6.6.1, with our DFT code for the band edges and the permittivity, and pydefect 0.10.1 for the correction", "known_error": "Twenty-four acceptors' levels were 0.26 eV from measured ones on average, and mostly too deep; formation energies were 0.5 eV off for Schottky and Frenkel pairs, nearly all in halides, and a like calculation of neutral oxygen vacancies was 0.8 eV off."}, "notes": ["Charges from +1 to −1 were calculated, in a supercell of 76 atoms whose images lie 10.5 Å apart. There, at one k-point, VASP relaxed eight defect structures with PBEsol, and then, with r²SCAN, the best at each charge that the defect held. A relaxation stops, often at its first step in the second functional, once it is predicted to gain under 4 meV more in the first or 8 meV in the second, and that gain is counted. One that runs out of steps may have up to 50 meV left. The size correction (after Kumagai and Oba) uses a static permittivity of 15.5.", "Each charge's spin was chosen in PBEsol, at a k-point that splits degenerate levels, so a higher one may be the true one. Only the nearest neighbours are listed, so longer bonds may be left out. In such a compound of Bi, HSE06's gap may be too wide as well as too narrow, and the levels' depths err with it. The edges' error also passes into the formation energies of charged states, and of those with a shallow or localised carrier.", "The remaining notes are on the crystal's structure and ground state.", "With spin–orbit coupling a gap in r²SCAN is usually too narrow, so it needn't be nearer the real one than the gap without."], "caution": "Some of these results are doubtful; see the notes after them.", "values": {"host_band_gap_eV": 4.96, "stable_charges": [1, 0, -1], "transition_levels": [{"charges": "+1/0", "above_valence_band_eV": 0.82, "below_conduction_band_eV": 4.14}, {"charges": "0/-1", "above_valence_band_eV": 1.68, "below_conduction_band_eV": 3.27}], "formation_energy_with_fermi_level_at_valence_band_top_eV": {"+1": 2.43, "0": 3.25, "-1": 4.93}, "formation_energy_with_fermi_level_in_mid_gap_eV": 2.45, "growth_for_these_energies": {"favours_the_defect": "most", "chemical_potentials_from_elements_at_0_K_eV": {"N": -1.03, "O": -2.35}, "in_equilibrium_with": ["elemental Bi", "N₂ gas at 1000 K and 1 bar", "solid GeO₂ from the Materials Project"]}, "unpaired_electrons": {"+1": 2, "0": 1, "-1": 0}, "capture_of_a_carrier": {"charge_before": 0, "captures": "electron", "zero_phonon_line_eV": 3.27, "relaxation_energy_eV": 1.09, "mean_phonon_energy_meV": 47, "huang_rhys_factor": 23.5, "classical_barrier_to_nonradiative_capture_eV": 1.08, "emission_peak_if_radiative_eV": 2.18, "emission_width_at_300_K_eV": 0.63}}, "structure": {"cell": {"a": 10.543}, "sites": [["Bi", "16c", 0.0865, 0.0865, 0.0865], ["Ge", "12a", 0.375, 0, 0.25], ["O", "48e", 0.0383, 0.1238, 0.6804]], "relaxed_in": "r²SCAN", "starting_structure": "a measured one from the Crystallography Open Database"}, "ground_state": {"method": "r²SCAN", "program": "our DFT code", "energy_above_hull_meV_per_atom": 0, "magnetic_order": "none"}, "notes_on_the_results": {"notes": ["Aligned by the mean electrostatic potential, HSE06's valence-band top lies 0.51 eV below r²SCAN's, and its conduction-band bottom 0.27 eV above r²SCAN's, whose gap is 4.17 eV with the supercell's settings. These values leave out spin–orbit coupling, which narrows the ground state's gap by 0.47 eV. Unless it is said below, a deep level stays put while those edges move, so its depth changes by that edge's shift.", "At a charge of −1, it has 1 Ge at 1.79 Å and 2 Bi at 2.15 to 2.37 Å, where O had 1 Ge at 1.75 Å and 1 Bi at 2.18 Å. At a charge of 0, with one unpaired electron and 76% of the atoms' spin on one N, it has 1 Ge at 1.85 Å and 1 Bi at 2.27 Å, where O had 1 Ge at 1.75 Å and 1 Bi at 2.18 Å. At a charge of +1, with two unpaired electrons and 62% of the atoms' spin on one N, it has 1 Ge at 1.89 Å and 2 Bi at 2.36 to 2.57 Å, where O had 1 Ge at 1.75 Å and 2 Bi at 2.18 to 2.61 Å.", "At a charge of 0 the defect can capture an electron from the conduction-band bottom, which frees 3.27 eV. The atoms then move, by 3.9 amu^½ Å in mass-weighted distance, and give 1.09 eV to phonons, so the emission peaks at 2.18 eV. Of that relaxation, 0.33 eV is the correction for the cell's size, mostly for the ions' polarisation beyond it. The motion and its forces are only those within the cell. By the forces that set off that motion, the phonons' mean energy is 47 meV, and so the Huang–Rhys factor is 23. That makes the band 0.53 eV wide at half its height in the cold, and 0.63 eV at 300 K. The two states' parabolas cross 1.1 eV up, which is the classical barrier to capture without light. Any error in HSE06's gap passes into these energies. Stiff modes rule the phonons' mean energy, so the Huang–Rhys factor is a lower bound. The electron is taken from its band's edge, though by this method it first traps itself in this crystal, by 0.43 eV, which would lower the zero-phonon line by as much. In our tests in GaN, this method's emission peaks were 0.15 to 0.9 eV too low.", "N₂ and O₂ are taken as no richer than at 1000 K and 1 bar, and all else is at 0 K. With the Fermi level less than 0.02 eV below the conduction-band bottom its energy is below zero, so it would form until it had pushed the Fermi level back.", "The remaining notes are on the crystal's structure and ground state.", "The ground state's band edges weren't searched for again with spin–orbit coupling, so its gap with that may be too wide.", "Without spin–orbit coupling, a wide gap in r²SCAN of an oxide of Bi is typically within about 10% of the measured edge of absorption."]}, "run_times": {"this_property": ["Our DFT code, HSE06 single point with band energies (38 atoms, 2×2×2 k-mesh, bands at 2 k-points): 2.6 min on 16 vCPUs (Intel Xeon).", "Our DFT code, r²SCAN single point with band energies (38 atoms, 32 k-points, bands at 4 k-points): 48 s on 4 vCPUs (Intel Xeon).", "Our DFT code, r²SCAN DFPT Γ-point phonons, permittivity and Born charges with their ground state (38 atoms, 3×3×3 k-mesh): 12 min on 16 vCPUs (Intel Xeon).", "pydefect, finite-size charge corrections, 9 runs: 2 to 3 s each on 4 vCPUs (Intel Xeon), summing to 19 s.", "Its runs, timed or not, include those on the perfect crystal, and any on an element, but not those behind its hull of competing phases."]}}